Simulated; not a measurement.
{"formula": "Mo5As4", "space_group": "I4/m", "property": "barrier to an atom's migration", "of": {"atom": "Mo", "mechanism": "vacancy", "path": "the easiest"}, "method": {"name": "r²SCAN in a supercell, on paths from nudged elastic bands in the learned potential PET-MAD", "program": "The DFT code, with UPET 0.3.1 and ASE 3.30 for the paths", "known_error": ""}, "notes": ["The barrier is the least energy, above the lowest form of one isolated vacancy, at which the hops that were found join into an endless path. The energy to make the vacancy, its binding to other defects, and zero-point motion are left out.", "The supercell has 45 atoms and repeats every 9.6 Å, with the crystal's lattice held. The vacancy is neutral, since the crystal is a metal.", "The potential's own figures and the size corrections come from structures that the learned potential PET-MAD relaxed and DFT didn't. The potential was trained on r²SCAN.", "Only hops between Mo's own sites were tried, though in an alloy a path through another element's may be lower.", "Each energy has its own size correction, for the strain between the defect and its periodic copies, which the potential finds in a cell of 270 atoms.", "An element's sites are numbered in the order in which the structure lists them.", "The search follows a limited number of forms and hops, and can miss a lower path.", "Fixed settings of the search for hops, unless a run says otherwise: BFGS relaxes the defect's forms to 0.015 eV/Å or for 150 steps, whichever comes first. Each hop is first relaxed halfway along, in up to 5 of the roomiest ways past the atoms in between. Only hops that may bear on a barrier, and a few more, get a band, by one of those ways. Another way gets one only if its middle lies below that band's top, so a lower way can be missed. A band starts with 5 to 9 images between its ends, and has springs of 1 eV/Å² and the improved tangent. FIRE moves it to 0.3 eV/Å or for 25 steps, and then, with its top image climbing and looser limits for the others, to 0.04 eV/Å or for 80 steps. A band that passes a resting place is split there. A top image that hasn't settled is then moved on its own, by BFGS. A hop is given up if its ends relax to other places, if over 0.12 eV/Å is left on its top image, or if an atom jumps over 2.2 Å between images. In a larger cell BFGS relaxes each form and saddle to 0.01 eV/Å or for 110 steps, with a saddle kept from moving along its unstable mode, or along its band if none is found. It counts as lost there if its fastest atom's distance to one of its 4 nearest neighbours changes by over 0.3 Å. Any band still running 120 minutes into the search is stopped, and so is any relaxation at 180 minutes.", "Fixed settings of the denser bands in PET-MAD: up to 12 hops that still have no saddle, and may decide the easiest path or the barrier that was asked for, get such bands from two starts, and keep the lower. Those have 7 to 35 images between their ends, whatever number the run has set, and springs of 5 eV/Å². FIRE moves them whole for up to 250 steps, and only then do their top images climb, by BFGS. They are given up 220 minutes into the search, and in this potential the search's other two limits on time are 180 minutes longer than usual.", "Fixed settings of DFT's correction of a hop: it takes up to 10 quasi-Newton steps, which start from the potential's force constants and move no atom over 0.2 Å. They end once the next is predicted to change the energy by under 0.02 eV, or 0.06 after the last that is allowed, and that change is added. A saddle whose first forces reach 0.15 eV/Å (rms) is also tested by a step off it, if any step is left."], "caution": "The crystal's structure or ground state is in some doubt; see the notes after the results.", "structure": {"cell": {"a": 9.619, "c": 3.296}, "sites": [["Mo", "2a", 0, 0, 0], ["Mo", "8h", 0.2989, 0.38, 0], ["As", "8h", 0.0579, 0.2847, 0]], "relaxed_in": "r²SCAN", "starting_structure": "a calculated one from the Materials Project"}, "values": {"barrier_eV": 3.05, "path_crosses_the_crystal": "along c", "hops_calculated_in_DFT": [{"between": "Mo2 and Mo1", "length_Å": 2.79, "saddle_above_the_lowest_form_eV": 3.05}], "neighbours_of_the_moving_atom": {"at_the_limiting_saddle": "3 As at 2.48 to 2.90 Å and 4 Mo at 2.63 to 2.87 Å", "nearest_other_atom_there": "As at 2.94 Å", "nearest_As_there_had_they_not_moved": "2.33 to 3.12 Å", "nearest_As_when_it_is_on_its_lattice_site": "4 at 2.79 Å"}, "size_correction_in_the_barrier_eV": 0.02, "by_the_learned_potential_alone": {"barrier_eV": 2.5, "energies_along_the_limiting_hop_without_size_correction_eV": [0.0, 0.54, 1.88, 2.48, 2.2, 1.28, 0.75], "limiting_hop_bows_by_Å": 0.2}}, "ground_state": {"method": "r²SCAN", "program": "dft", "energy_above_hull_meV_per_atom": 0, "magnetic_order": "none"}, "notes_on_the_results": {"notes": ["As the potential relaxes it, without DFT, the vacancy is lowest at Mo2. It is 0.75 eV higher at Mo1.", "On the potential's vacancy and saddle, r²SCAN found forces of 0.21 eV/Å (rms). Relaxing them in r²SCAN moved atoms by up to 0.05 Å. That took 1 step for the vacancy and 1 step for the saddle.", "Of 6 candidate hops, the potential has a finished band for 3. The search dropped 2 of the 6 beforehand, for lying over about 5 eV halfway or for sliding to another resting place. With no correction for the cell's size, it has the limiting hop's top at 2.48 eV. The lowest hops that this calculation left to the potential are one from Mo2 to Mo2, of 3.14 Å, with its top at 2.97 eV; one from Mo2 to Mo2, of 3.30 Å along c, at 3.52 eV. Those with no finished band include one from Mo2 to Mo2, of 3.19 Å in the ab plane, whose roughly relaxed middle lies at 4.85 eV.", "No barrier is given for all three directions, since the lowest path that was found between Mo's own sites needs a hop of 3.14 Å, while As's lie 2.49 Å from them, so that a cycle of jumps through those, which isn't tried, may be lower.", "In the supercell the potential has 2.48 eV for the saddle that limits its own easiest path, and on the same structures, with no atom moved, a second potential, PET-OMat, has 2.53 eV.", "The remaining notes are on the crystal's structure and ground state.", "Learned potentials relaxed some other structures of this formula and put them higher, and DFT didn't calculate them, so one may still be lower."]}, "run_times": {"this_property": ["The learned potential PET-MAD, relaxations and nudged elastic bands for a vacancy's hops, then single points of the smaller cell in PET-OMat (44 atoms, at least 3 paths, minima and saddles relaxed again with 269 atoms): 87 s on 16 vCPUs (Intel Xeon).", "The learned potential PET-MAD, finite-difference Hessian to precondition DFT's steps, 2 runs (44 atoms): 39 to 40 s each on 4 vCPUs (AMD EPYC).", "r²SCAN single point, 5 runs (44 atoms, 75 k-points): 71 s to 1.9 min each on 16 vCPUs (AMD EPYC), summing to 7.7 min.", "Together these used 2.5 vCPU-hours."]}}